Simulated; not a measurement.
{"formula": "LiNbO3", "space_group": "R-3c", "property": "electronic permittivity and Born charges", "method": {"name": "HSE06 perturbation theory, with the ions held, on the structure from r²SCAN", "program": "dft", "known_error": "In our tests of HSE06 on 19 crystals without moments, the electronic permittivity was typically 2% from the measured one, and at worst 35% too low."}, "notes": ["The indices and the reflectance, at normal incidence, hold well below the gap and above the vibrations, and the polarisability is by Clausius and Mossotti's relation. A single permittivity is a mean over directions, and the single index and the reflectance follow from the mean electronic permittivity. The principal indices are listed lowest first, and the birefringence is their spread.", "Tensors have x along a and y in the plane of a and b, and a Born tensor is that of the atom at its site's listed position, with a row for each direction of the field.", "The remaining notes are on the crystal's structure and ground state.", "The gap in r²SCAN is typically 20 to 30% too narrow, by our tests."], "caution": "Some of these results are doubtful; see the notes after them.", "structure": {"cell": {"a": 5.185, "c": 13.689}, "sites": [["Li", "6a", 0, 0, 0.25], ["Nb", "6b", 0, 0, 0], ["O", "18e", 0.3785, 0, 0.25]], "relaxed_in": "r²SCAN", "starting_structure": "a calculated one from the Materials Project"}, "values": {"electronic_permittivity": 5.22, "refractive_index": 2.28, "principal_refractive_indices": [2.252, 2.252, 2.347], "birefringence": 0.095, "reflectance_below_the_gap": 0.153, "electronic_polarisability_Å3_per_formula_unit": 7.41, "electronic_permittivity_tensor": [[5.07, 0, 0], [0, 5.07, 0], [0, 0, 5.51]], "born_charges_e": [{"site": "Li", "mean": 1.13, "tensor": [[1.15, 0, 0], [0, 1.15, 0], [0, 0, 1.09]]}, {"site": "Nb", "mean": 8.35, "tensor": [[8.09, -1.85, 0], [1.85, 8.09, 0], [0, 0, 8.86]]}, {"site": "O", "mean": -3.16, "tensor": [[-1.78, 0, 0], [0, -4.38, -2.26], [0, -2.35, -3.32]]}]}, "measured": ["Measured on LiNbO3 (R3c): electronic permittivity 4.5 (single crystal, at 1060 nm, square of refractive index at 1.06 um).", "Measured on LiNbO3 (R3c): refractive index 2.286 (single crystal, n0).", "Measured on LiNbO3 (R3c): refractive index 2.29 (at 633 nm, zero field).", "Measured on LiNbO3 (R3c): refractive index 2.15 (at 1300 nm).", "Measured on LiNbO3 (R3c): size of the birefringence 0.0919 (single crystal, at 600 nm).", "Measured on LiNbO3 (R3c): size of the birefringence 0.09 (single crystal, at 589 nm).", "Measured on LiNbO3 (R3c): size of the birefringence 0.086 (single crystal, at 633 nm)."], "ground_state": {"method": "r²SCAN", "program": "dft", "energy_above_hull_meV_per_atom": 32, "magnetic_order": "none"}, "notes_on_the_results": {"notes": ["The structure's stability wasn't tested in HSE06. In r²SCAN a vibration at Γ is imaginary, at 217i cm⁻¹.", "The remaining notes are on the crystal's structure and ground state.", "The crystal lies 32 meV per atom above another structure of this formula, a measured one (COD 2101175) in space group R3c."]}, "run_times": {"this_property": ["HSE06 single point (10 atoms, 3×3×3 k-mesh): 5 s on 16 vCPUs (Intel Xeon).", "HSE06 DFPT permittivity and Born charges with their ground state (10 atoms, 3×3×3 k-mesh, 4×4×4 k-mesh for the field's response in a reduced basis, 3×3×3 k-mesh for the exact exchange in that response): 3.9 min on 16 vCPUs (Intel Xeon).", "Together these used 63 vCPU-minutes."]}}